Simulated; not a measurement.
{"formula": "Ba6Ge25", "space_group": "P4_132", "property": "sound speeds, the Debye temperature, and rough estimates of the thermal conductivity", "method": {"name": "Christoffel's equation for sound, starting from the crystal as relaxed in r²SCAN+rVV10", "program": "dft", "run_in": "r²SCAN+rVV10", "by_quantity": ["Debye temperature, longitudinal speed of sound, transverse speed of sound: r²SCAN+rVV10, from the elastic constants"], "in_general": "The elastic constants, from strained cells in the ground state's own method, give the speeds and the Debye temperature. Cahill's model gives the conductivity of a glass, and Slack's formula a rough one for the crystal, with no scattering calculated and the anharmonicity guessed from Poisson's ratio. In our test on 51 measured crystals, with r²SCAN's elastic constants, Slack's was typically off by a factor of 2.6, either way. The ground state's own program gives the stresses. Our own scripts fit the elastic constants to them, and apply the published formulas."}, "caution": "Some of these results are doubtful; see the notes after them.", "values": {"longitudinal_sound_speed_of_a_polycrystal_in_km/s": 3.85, "shear_sound_speed_of_a_polycrystal_in_km/s": 2.2, "Debye_mean_of_the_sound_speeds_in_km/s": 2.45, "highest_sound_speed_in_any_direction_in_km/s": 3.86, "lowest_sound_speed_in_any_direction_in_km/s": 2.18, "acoustic_impedance_of_a_polycrystal_in_MRayl": 21.9, "Debye_temperature_from_the_elastic_constants_in_K": 250, "least_lattice_thermal_conductivity_at_300_K_by_Cahill's_model_in_W/(m_K)": 0.52, "lattice_thermal_conductivity_at_300_K_by_Slack's_formula_in_W/(m_K)": null}, "structure": {"cell": {"a": 14.555}, "sites": [["Ba", "4a", 0.375, 0.375, 0.375], ["Ba", "8c", 0.0592, 0.0592, 0.0592], ["Ba", "12d", 0.125, 0.1909, 0.4409], ["Ge", "8c", 0.2174, 0.2174, 0.2174], ["Ge", "8c", 0.8255, 0.8255, 0.8255], ["Ge", "12d", 0.125, 0.8303, 0.0803], ["Ge", "24e", -0.0005, 0.2958, 0.0419], ["Ge", "24e", 0.0109, 0.3758, 0.3155], ["Ge", "24e", 0.083, 0.5843, 0.6476]], "relaxed_in": "r²SCAN+rVV10", "starting_structure": "a measured one from the Crystallography Open Database"}, "notes_on_the_results": {"notes": ["Sound, from the elastic constants by the DFT code's r²SCAN+rVV10: in a polycrystal 3.85 km/s lengthwise and 2.20 in shear, from a bulk modulus of 47.4 GPa, a shear modulus of 27.6 GPa and a density of 5.69 g/cm³. Its acoustic impedance is 21.9 MRayl.", "The three waves' speeds in km/s are 3.83, 2.22 and 2.22 along a. Over all directions they range from 2.18 to 3.86.", "Debye temperature: 250 K, from a mean speed of 2.45 km/s, which is over the single crystal's directions and weights the slowest waves most.", "Cahill's model gives 0.52 W/(m K) at 300 K for the conductivity that its lattice would have as a glass, which is roughly the least that it could have.", "In r²SCAN+rVV10 it is a metal, whose electrons carry and scatter heat, so Slack's estimate is left out.", "A strain moves atoms by up to 0.12 Å, so a constant may depend on the strain's size."]}, "run_times": {"this_calculation": ["r²SCAN+rVV10 relaxation in a fixed cell for the elastic constants, 5 runs (124 atoms, 5×5×5 k-mesh): from 44 min (6 steps) to 8.9 h (11 steps) on 32 vCPUs, summing to 20 h.", "r²SCAN+rVV10 relaxation in a fixed cell for the elastic constants, 2 runs (124 atoms, 5×5×5 k-mesh): 3.2 h (5 steps) and 5.4 h (4 steps) on 16 vCPUs.", "r²SCAN+rVV10 single point for the elastic constants (124 atoms, 5×5×5 k-mesh): 1.7 h on 16 vCPUs (Intel Xeon).", "Together these used 798 vCPU-hours."]}}